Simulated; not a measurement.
{"formula": "Sc3RhPtGa3Ge", "space_group": "P-6", "property": "orbital make-up of the electronic states", "method": {"name": "r²SCAN, with Löwdin's projections of the states", "program": "our DFT code", "known_error": "In our tests on 61 crystals, our DFT code and VASP agreed within 0.05 eV on a centre and 1 point on a share nine times in ten, but another choice of orbitals often changes a share by 10 to 60% of itself, and typically moves a centre by 0.1 eV, or by 0.3 for an early metal's d and 0.7 for a metal's p."}, "notes": ["Our DFT code projects the states on free atoms' orbitals, made orthogonal by Löwdin's method, and our own script averages over energy, so counts and shares are approximate.", "A shell's centre is the mean energy of the middle 80% of its filled states, over all its element's atoms, and its marks are the means around their 10% and 90% points. Its count includes its share of the bonds, so a formally empty shell has one too.", "Energies are from the Fermi level, and states are counted down to −12 eV, or −17 for Sc 3d, Ga 4s, Ga 4p, Ge 4s and Ge 4p. A shell may have gaps between its marks, so its centre is a mean and needn't be a level. Weight in a distant band can pull a mark far out, and the centre too.", "Densities of states are of both spins, and are converged to about 5%, except beside narrow peaks and in dips. Those at the Fermi level are averaged over about 0.1 eV, so beside a steep edge they take in its tail.", "The rest of the states lies in shells that aren't named, such as most elements' outer s, or in no orbital, as between the atoms. Most metals' empty p shells aren't projected on, so their neighbours' counts and shares take in part of that weight.", "The d shell of Sc is wide enough to take in part of the neighbours' states, so its weight in the filled states and at the Fermi level can be too high.", "These states are calculated without spin–orbit coupling, which would split Pt 5d."], "structure": {"cell": {"a": 6.867, "c": 3.82}, "sites": [["Sc", "3j", 0.0041, 0.4128, 0], ["Rh", "1a", 0, 0, 0], ["Pt", "1d", "1/3", "2/3", 0.5], ["Ga", "3k", 0.0112, 0.7572, 0.5], ["Ge", "1f", "2/3", "1/3", 0.5]], "relaxed_in": "r²SCAN", "starting_structure": "a calculated one from the Open Quantum Materials Database"}, "values": {"filled_shells": {"Sc 3d": {"electrons_per_atom": 1.8, "centre_eV": -2.26, "lower_mark_eV": -6.0, "upper_mark_eV": -0.3}, "Rh 4d": {"electrons_per_atom": 8.4, "centre_eV": -2.68, "lower_mark_eV": -4.4, "upper_mark_eV": -1.3}, "Pt 5d": {"electrons_per_atom": 8.9, "centre_eV": -3.97, "lower_mark_eV": -5.0, "upper_mark_eV": -2.6}, "Ga 4s": {"electrons_per_atom": 1.1, "centre_eV": -6.8, "lower_mark_eV": -9.5, "upper_mark_eV": -2.1}, "Ga 4p": {"electrons_per_atom": 2.3, "centre_eV": -3.24, "lower_mark_eV": -7.5, "upper_mark_eV": -0.6}, "Ge 4s": {"electrons_per_atom": 1.3, "centre_eV": -8.84, "lower_mark_eV": -10.4, "upper_mark_eV": -4.4}, "Ge 4p": {"electrons_per_atom": 3.2, "centre_eV": -2.86, "lower_mark_eV": -6.6, "upper_mark_eV": -0.9}}, "states_at_the_fermi_level_per_eV_per_atom": 0.41, "mean_states_per_eV_per_atom_in_ranges_from_the_fermi_level": {"−1.5 to 0 eV": 0.53, "−0.3 to 0 eV": 0.42, "0 to 0.3 eV": 0.42, "0 to 1.5 eV": 0.5}, "shares_at_the_fermi_level_percent": {"Sc 3d": 45, "Ga 4p": 28, "Rh 4d": 8, "Ge 4p": 4, "Pt 5d": 4, "Ga 4s": 2, "the rest": 9}, "states_at_the_fermi_level_per_eV_per_atom_of_its_element": {"Sc 3d": 0.55, "Rh 4d": 0.28, "Pt 5d": 0.13, "Ga 4s": 0.027, "Ga 4p": 0.34, "Ge 4s": 0.008, "Ge 4p": 0.16}}, "ground_state": {"method": "r²SCAN", "program": "our DFT code", "energy_above_hull_meV_per_atom": 0, "magnetic_order": "none"}, "notes_on_the_results": {"notes": ["Within 1.5 eV of the Fermi level the density of states, per eV and atom and averaged over about 0.1 eV, is highest (1.12) at +1.45 eV. Within 1.5 eV of the Fermi level it is lowest (0.24) at +0.95 eV."]}, "run_times": {"this_property": ["Our DFT code, r²SCAN single point with density of states (9 atoms, 324 k-points, 2,057-point k-mesh for the density of states): 28 s on 16 vCPUs (AMD EPYC)."]}}